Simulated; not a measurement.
{"formula": "Cs3MgH5", "space_group": "I4/mcm", "property": "lattice thermal conductivity", "of": {"temperature_K": 300}, "method": {"name": "the phonons' Boltzmann equation with three-phonon, four-phonon and isotope scattering, and wave-like tunnelling between branches, on forces from r²SCAN", "program": "The DFT code, phono3py 4.13 and FourPhonon 1.3, with our own scripts for the force constants", "known_error": "In our tests near 300 K, some in PBEsol, crystals that were too anharmonic for this method or had imaginary modes came out at 0.3 to 4 times the measured value."}, "notes": ["An element's sites are numbered in the order in which the structure lists them.", "Wavevectors q are in the reciprocal axes of the conventional cell.", "The remaining notes are on the crystal's structure and ground state.", "The gap in r²SCAN is typically 20 to 30% too narrow, by our tests."], "caution": "Some of these results are doubtful; see the notes after them.", "values": {"conductivity_W_per_m_K": null}, "structure": {"cell": {"a": 8.327, "c": 12.77}, "sites": [["Cs", "4a", 0, 0, 0.25], ["Cs", "8h", 0.1792, 0.6792, 0], ["Mg", "4b", 0, 0.5, 0.25], ["H", "4c", 0, 0, 0], ["H", "16l", 0.1256, 0.6256, 0.3373]], "relaxed_in": "r²SCAN", "starting_structure": "a measured one, of the deuterated compound, from the Crystallography Open Database"}, "ground_state": {"method": "r²SCAN", "program": "dft", "energy_above_hull_meV_per_atom": 0, "magnetic_order": "none"}, "notes_on_the_results": {"notes": ["The conductivity isn't settled, since at 300 K the calculated widths of its phonons are on average 17.5% of their frequencies, counting none as over 100%, and we trust this perturbation theory only up to 8%. Without four-phonon scattering, whose calculated rates are unsure once they are so high, the mean width would be 10.4%. The fitted force constants give no imaginary phonon.", "The solution itself came to 0.65 W/(m K), as a mean over directions. That and the figures below may be far off, and count as no values. In our tests, crystals that were too anharmonic mostly came out at 0.4 to 0.9 times their measured conductivities, but CuI at 4 times. The force constants were fitted to the forces in 66 randomly displaced supercells, with Born charges found by perturbation theory with r²SCAN.", "By direction, the solution came to 0.65 W/(m K) in the plane of a and b, and 0.66 along c.", "The heat capacity is 1.19 MJ/(m³ K). In displacements as large as classical thermal motion's, the cubic forces are 27% of the harmonic ones. The strongest bonds set that figure, which says little of a loosely held atom. Over all the modes, most of which carry little heat, the phonons' widths are on average 17.5% of their frequencies, and would be 10.4% without four-phonon scattering. Four-phonon collisions make 28% of the scattering of those that carry the heat.", "Half of the heat is carried by phonons below 31 cm⁻¹, and nine tenths below 133, in a spectrum that reaches 1340 and whose widest gap runs from 741 to 1204. Half is carried by free paths of over 6.7 nm, in modes that hold 2.1% of the heat capacity. Half is carried by phonons that are faster than 1.3 km/s, and half by those that live longer than 6.4 ps. These medians follow whichever modes still carry the heat, so more scattering can raise them.", "By frequency, in steps of 50 cm⁻¹ from zero, the shares of the heat are 72, 18, 3, 1, 0, 1 and 1%, with 5% above 350. By branch, counted from the lowest at each wavevector, the first 6 carry 21, 19, 16, 2, 4 and 1%, and the other 48 together 37%.", "These are the 8 modes with the largest shares of the heat on this mesh of 490 wavevectors, each with its number of equivalent wavevectors, its frequency, speed and lifetime, and their joint share: branch 1 at q = (1/7, 0, 0), ×4, 10 cm⁻¹, 1.6 km/s, 28 ps, 2.8%; branch 3 at q = (1/7, 0, 1/5), ×8, 21 cm⁻¹, 2.6 km/s, 7.1 ps, 2.8%; branch 3 at q = (1/7, 0, 0), ×4, 14 cm⁻¹, 2.5 km/s, 12 ps, 2.7%; branch 3 at q = (0, 0, 1/5), ×2, 14 cm⁻¹, 2.7 km/s, 21 ps, 2.4%; branch 3 at q = (1/7, 1/7, 0), ×4, 21 cm⁻¹, 2.5 km/s, 13 ps, 2.4%; branch 2 at q = (1/7, 0, 1/5), ×8, 13 cm⁻¹, 1.6 km/s, 15 ps, 2.4%; branch 2 at q = (1/7, 0, 0), ×4, 10 cm⁻¹, 1.7 km/s, 22 ps, 2.4%; branch 3 at q = (1/7, 1/7, 1/5), ×8, 26 cm⁻¹, 2.5 km/s, 5.1 ps, 1.7%. The modes nearest Γ also stand for the longer waves that the mesh misses, so their shares, and those of the lowest frequencies, depend on the mesh. The four-phonon rates are sampled at random, so the lifetime and share of a mode that is scattered mostly that way can be far off.", "It would be 36% higher without four-phonon scattering, the same with one isotope of each element, and the same by relaxation times, which treat every collision as resisting the flow. Tunnelling between modes gives 39% of it, or 0.26 W/(m K), which is left out of the shares of the heat above. Our own correction for the longest sound waves, which phono3py's mesh samples poorly, gives 7% of the conductivity. In grains of 100 nm, whose walls scatter every phonon, it is 0.61 W/(m K), or 94% as much. That includes 0.26 W/(m K) of tunnelling, which was calculated again with the walls' scattering added to the modes' widths. Of the heat in those grains, tunnelling aside, half is carried below 32 cm⁻¹ and nine tenths below 140, and the lowest three branches carry 52%. Tunnelling isn't calculated again for the mean values without four-phonon scattering and with one isotope of each element, but is held at 0.26 W/(m K).", "By the fitted force constants, the lowest optical mode at Γ is 29 cm⁻¹, with 97% of its kinetic energy on Cs (69% on Cs2 and 27% on Cs1); and the lowest mode of the waves that double the cell, at q = (1/2, 0, 1/2), is 29 cm⁻¹, with 96% of its kinetic energy on Cs (56% on Cs2 and 41% on Cs1). Under 40 cm⁻¹ the fit can be off by tens of cm⁻¹, and can hide a weak instability. A mode can be low because its atoms are heavy, so these shares needn't show which atom is held most loosely.", "At 300 K its phonons are strongly damped. Heat then also shifts their frequencies, which is left out, and can change the value by a third or more. The widths and the four-phonon share may be too high, and the conductivity too low, since the crystal has stiff bonds, with phonons up to 1340 cm⁻¹, and where such bonds swing, as in a molecular ion, this method can overstate four-phonon scattering. Hydrogen's zero-point motion is large, and its effect on the force constants is left out. In our test, r²SCAN gave LiH 1.5 times its measured conductivity, and NaH 3 times a pressed pellet's.", "A separate calculation of its harmonic spectrum, by frozen waves, found no imaginary mode at its own wavevectors."]}, "run_times": {"this_property": ["Drawing of randomly displaced supercells: 2 s on 4 vCPUs (Intel Xeon).", "r²SCAN single point, 70 runs: from 5 s (54 atoms, 4 k-points) to 38 s (90 atoms, 12 k-points) on 16 vCPUs, summing to 15 min.", "r²SCAN DFPT permittivity and Born charges with their ground state (18 atoms, 75 k-points, further k-points of its own for the field's response): 14 s on 16 vCPUs (Intel Xeon).", "phono3py and FourPhonon, phonon Boltzmann transport with three-phonon scattering and randomly sampled four-phonon processes, after a fit of force constants to given forces (18 atoms, 490 three-phonon q-points): 5.3 min on 16 vCPUs (AMD EPYC).", "Together these used 5.4 vCPU-hours."]}}